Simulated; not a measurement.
{"formula": "Ca7NbSi4O17F", "space_group": "Pc", "property": "point defect", "of": {"defect": "S on F's site"}, "method": {"name": "r²SCAN supercell at one k-point, searched from several starting structures in PBEsol, corrected for its size, and set against HSE06's band edges", "program": "VASP 6.6.1, with our DFT code for the band edges and the permittivity, and pydefect 0.10.1 for the correction", "known_error": "Twenty-four acceptors' levels were 0.26 eV from measured ones on average, and mostly too deep; formation energies were 0.5 eV off for Schottky and Frenkel pairs, nearly all in halides, and a like calculation of neutral oxygen vacancies was 0.8 eV off."}, "notes": ["Charges from +3 to −1 were calculated, in a supercell of 120 atoms whose images lie 10.9 Å apart. There, at one mean-value k-point, away from Γ, VASP relaxed 19 defect structures with PBEsol, and then, with r²SCAN, the best at each charge that the defect held. A relaxation stops, often at its first step in the second functional, once it is predicted to gain under 4 meV more in the first or 8 meV in the second, and that gain is counted. One that runs out of steps may have up to 50 meV left. The size correction (after Kumagai and Oba) uses a static permittivity of 9.5 to 13.3 by axis.", "The remaining notes are on the crystal's structure and ground state.", "In a wide-gap oxide of Ti, V, Nb, Ta, Mo or W, the gap in r²SCAN is typically 0 to 15% below the measured edge of absorption, by our tests."], "caution": "Some of these results are doubtful; see the notes after them.", "structure": {"cell": {"a": 7.382, "b": 10.436, "c": 10.824, "beta": 109.7}, "sites": [["Ca", "2a", 0, 0.1197, 0], ["Ca", "2a", 0.1358, 0.3345, 0.7345], ["Ca", "2a", 0.2054, 0.1479, 0.3773], ["Ca", "2a", 0.3299, 0.3643, 0.152], ["Ca", "2a", 0.5132, 0.1294, 0.9783], ["Ca", "2a", 0.647, 0.3466, 0.7478], ["Ca", "2a", 0.7135, 0.1677, 0.3908], ["Nb", "2a", 0.8258, 0.3603, 0.1271], ["Si", "2a", 0.0321, 0.4321, 0.4495], ["Si", "2a", 0.3347, 0.0535, 0.6924], ["Si", "2a", 0.4492, 0.4458, 0.4323], ["Si", "2a", 0.8959, 0.0581, 0.7018], ["O", "2a", 0.0158, 0.2805, 0.4687], ["O", "2a", 0.0565, 0.2629, 0.1862], ["O", "2a", 0.1131, 0.0306, 0.6942], ["O", "2a", 0.2602, 0.4733, 0.4776], ["O", "2a", 0.3155, 0.002, 0.5481], ["O", "2a", 0.3912, 0.2021, 0.727], ["O", "2a", 0.4181, 0.4694, 0.8011], ["O", "2a", 0.4561, 0.0348, 0.3138], ["O", "2a", 0.4541, 0.2974, 0.3941], ["O", "2a", 0.6244, 0.4877, 0.5627], ["O", "2a", 0.6418, 0.271, 0.1788], ["O", "2a", 0.7518, 0.2797, 0.9635], ["O", "2a", 0.7622, 0.0058, 0.5608], ["O", "2a", 0.8745, 0.2091, 0.7253], ["O", "2a", 0.9067, 0.4871, 0.3052], ["O", "2a", 0.9031, 0.0236, 0.3302], ["O", "2a", 1.0053, 0.4953, 0.0756], ["F", "2a", 0.233, 0.2528, 0.9564]], "relaxed_in": "r²SCAN", "starting_structure": "a measured one from the Crystallography Open Database"}, "values": {"stable_charges": null, "transition_levels": null, "formation_energy_with_fermi_level_at_valence_band_top_eV": null, "formation_energy_with_fermi_level_in_mid_gap_eV": null}, "ground_state": {"method": "r²SCAN", "program": "our DFT code", "energy_above_hull_meV_per_atom": 0, "magnetic_order": "none"}, "notes_on_the_results": {"notes": ["The band edges are HSE06's, by our DFT code, 5.6 eV apart. Aligned by the mean electrostatic potential, HSE06's valence-band top lies 0.78 eV below r²SCAN's, and its conduction-band bottom 0.45 eV above r²SCAN's, whose gap is 4.36 eV with the supercell's settings. Unless it is said below, a deep level stays put while those edges move, so its depth changes by that edge's shift.", "The defect's levels aren't settled, since at a charge of +1 a run didn't finish or didn't settle.", "The study goes on without counting those runs of the defect, so none of the numbers below is settled. As the Fermi level rises through the gap, the defect's charge goes from +3 to +1, then 0, then −1. (+3/+1) lies 1.38 eV above the valence-band top and 4.20 eV below the conduction-band bottom. It takes more than one electron at once (negative U), and there the charge +2 lies 0.36 eV higher. (+1/0) lies 1.86 eV above the valence-band top and 3.73 eV below the conduction-band bottom. (0/−1) lies 2.27 eV above the valence-band top and 3.32 eV below the conduction-band bottom. A missing state could only deepen the acceptor level.", "At a charge of −1, it has 4 Ca at 2.55 to 2.62 Å and 1 O at 3.08 Å, where F had 4 Ca at 2.31 to 2.42 Å and 1 O at 2.87 Å. At a charge of 0, with one unpaired electron and 72% of the atoms' spin on one S, it has 4 Ca at 2.62 to 2.73 Å and 2 O at 2.71 to 3.06 Å, where F had 4 Ca at 2.31 to 2.42 Å and 2 O at 2.83 to 2.87 Å, and lies 0.3 Å off the site. At a charge of +1, it has 1 O at 1.76 Å and 1 Ca at 2.58 Å, where F had 4 Ca at 2.31 to 2.42 Å (of which 3 Ca are now 2.64 to 3.16 Å away), and lies 1.0 Å off the site, and one Ca atom has moved 0.8 Å away from the defect's site. At a charge of +3, it has 2 O at 1.65 Å, where F had 4 Ca at 2.31 to 2.42 Å (of which 4 Ca are now 2.69 to 3.94 Å away), and lies 1.6 Å off the site, and one Ca atom has moved 1.2 Å away from the defect's site.", "Formation energy, not settled: 1.77 eV with the Fermi level in mid-gap (−2.33 eV at the valence-band top and −1.03 eV at the conduction-band bottom), under the conditions of growth that favour the defect most, with chemical potentials, counted from the elements at 0 K, of −0.36 eV for S and −4.51 eV for F, in equilibrium with solid Ca₂Nb₂O₇ from the Materials Project, solid CaSiO₃ from the Materials Project, solid Ca₈Si₅O₁₈ from the Materials Project, solid CaS from the Materials Project and solid CaSO₄ from the Materials Project. Where the energy is below zero, the defect would form until it had moved the Fermi level.", "At a charge of 0 the defect can capture an electron from the conduction-band bottom, which frees 3.32 eV. Its luminescence isn't settled, since its levels aren't, so these numbers are only for information. The atoms then move, by 3.0 amu^½ Å in mass-weighted distance, and give 1.21 eV to phonons, so the emission peaks at 2.10 eV. Of that relaxation, 0.40 eV is the correction for the cell's size, mostly for the ions' polarisation beyond it. The motion and its forces are only those within the cell. By the forces that set off that motion, the phonons' mean energy is 57 meV, and so the Huang–Rhys factor is 21. That makes the band 0.62 eV wide at half its height in the cold, and 0.69 eV at 300 K. The two states' parabolas cross 0.91 eV up, which is the classical barrier to capture without light. Any error in HSE06's gap passes into these energies.", "At a charge of +3 and +1 at least one starting structure didn't settle, or rearranged the whole cell, and is left out.", "No charge more positive than +3 was calculated, though it may reach one, so a level may be missing, and the formation energy too high. Only the nearest neighbours are listed, so longer bonds may be left out."]}, "run_times": {"this_property": ["Our DFT code, r²SCAN single point (60 atoms, 20 k-points): 20 s on 16 vCPUs (AMD EPYC).", "Our DFT code, HSE06 single point with band energies (60 atoms, 6 k-points, bands at 3 k-points): 11 min on 16 vCPUs (AMD EPYC).", "Our DFT code, r²SCAN single point with band energies (60 atoms, 36 k-points, bands at 4 k-points): 36 s on 16 vCPUs (AMD EPYC).", "Our DFT code, r²SCAN DFPT Γ-point phonons, permittivity and Born charges with their ground state (60 atoms, 20 k-points, further k-points of its own for the field's response): 9.6 min on 16 vCPUs (AMD EPYC).", "pydefect, finite-size charge corrections, 22 runs: 2 to 3 s each on 4 vCPUs, summing to 48 s.", "Its runs, timed or not, include those on the perfect crystal, and any on an element, but not those behind its hull of competing phases."]}}